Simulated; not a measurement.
{"formula": "LiYI4", "space_group": "P2/m", "property": "band gap", "method": {"name": "HSE06, without phonons or spin–orbit coupling, but for the values that name the coupling", "program": "dft", "known_error": "In our tests on 150 semiconductors to which it gave 1 to 4 eV, HSE06 missed the measured gap by 0.3 eV on average, and was up to about 1 eV too narrow in ionic ones."}, "notes": ["The change that spin–orbit coupling makes to the gap is from HSE06 made self-consistent with it.", "In our tests on 16 gaps under 4 eV, HSE06 with the coupling was 0.2 eV narrower than measured on average, and it can be 1 eV narrower in an ionic crystal."], "structure": {"cell": {"a": 7.384, "b": 4.311, "c": 7.351, "beta": 108.86}, "sites": [["Li", "1a", 0, 0, 0], ["Y", "1e", 0.5, 0.5, 0], ["I", "2m", 0.2533, 0, 0.7424], ["I", "2n", 0.2414, 0.5, 0.2382]], "relaxed_in": "r²SCAN+rVV10", "starting_structure": "a calculated one from the Alexandria database"}, "values": {"band_gap_eV": 3.01, "gap_type": "direct", "valence_top_at": "Γ", "conduction_bottom_at": "Γ", "least_direct_gap_eV": 3.01, "band_gap_with_spin_orbit_eV": 2.68, "least_direct_gap_with_spin_orbit_eV": 2.68}, "ground_state": {"method": "r²SCAN+rVV10", "program": "dft", "energy_above_hull_meV_per_atom": 10, "band_gap_eV": 2.44, "band_gap_with_spin_orbit_eV": 2.14, "magnetic_order": "none"}, "run_times": {"this_property": ["HSE06 single point with band energies (6 atoms, 48 k-points, bands at 6 k-points): 14 s on 16 vCPUs (AMD EPYC).", "HSE06 single point (6 atoms, 16 k-points): 8 s on 16 vCPUs (AMD EPYC).", "HSE06+SOC single point (6 atoms, 16 k-points): 29 s on 16 vCPUs (AMD EPYC).", "Together these used 14 vCPU-minutes."]}}